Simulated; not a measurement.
{"formula": "BiScO3", "space_group": "R3c", "property": "surface energy and band edges", "of": {"face": "(1 1 -2 0)", "termination": "O, with O at 0.45 Å and O at 1.32 Å beneath it as cut"}, "method": {"name": "r²SCAN on a slab", "program": "dft"}, "notes": ["Those differ slightly, which adds to the error of any difference between the runs, and can by itself fail a check.", "The cut isn't flat, but goes round some atoms.", "The cut breaks 16.7 Bi–O (2.26 to 2.56 Å) and 8.3 Sc–O (2.19 Å) bonds per nm², for the two new faces together.", "The slab is bare and stoichiometric. A learned potential (PET-OMat) chose its cut and starting positions, from which r²SCAN relaxed it.", "The values leave out spin–orbit coupling.", "The remaining notes are on the crystal's structure and ground state.", "With spin–orbit coupling a gap in r²SCAN is usually too narrow, so it needn't be nearer the real one than the gap without."], "caution": "Some of these results are doubtful; see the notes after them.", "values": {"surface_energy_J_per_m2": null, "ionisation_energy_eV": null, "electron_affinity_eV": null}, "structure": {"cell": {"a": 5.756, "c": 14.423}, "sites": [["Bi", "6a", 0, 0, 0], ["Sc", "6a", 0, 0, 0.2148], ["O", "18b", 0.1013, 0.359, 0.2772]], "relaxed_in": "r²SCAN", "starting_structure": "a calculated one from the Materials Project", "slab": {"atoms": 40, "thickness_A": 11.5, "surface_cell": {"a": 5.84, "b": 8.2, "gamma": 88.8}}}, "ground_state": {"method": "r²SCAN", "program": "dft", "energy_above_hull_meV_per_atom": 27, "magnetic_order": "none"}, "notes_on_the_results": {"notes": ["More than 3.5 Å below the face, neighbouring atoms move 0.7 Å against each other as the slab relaxes, so it may no longer be a piece of this crystal. So its figures are unreliable, and none is given as a value.", "The remaining notes are on the crystal's structure and ground state.", "Without spin–orbit coupling, a wide gap in r²SCAN of an oxide of Bi is typically within about 10% of the measured edge of absorption."], "on_the_method": {"known_error": "None applies, since it gives no value."}}, "run_times": {"this_property": ["The learned potential PET-OMat, first guess at the structure, which DFT may not use (10 atoms): 10 s on 4 vCPUs (AMD EPYC).", "The learned potential PET-OMat, screening and relaxations of candidate slabs, 5 runs (at most 128 atoms): from 58 s (1 face) to 7.4 min (14 faces) on 16 vCPUs (AMD EPYC), summing to 14 min.", "r²SCAN single point (50 atoms, 16 k-points, cell with vacuum): 97 s on 16 vCPUs (AMD EPYC).", "r²SCAN single point, 5 runs: from 9 s (10 atoms, 96 k-points) to 56 s (40 atoms, 12 k-points, cell with vacuum) on 4 vCPUs, summing to 1.9 min.", "r²SCAN single point (70 atoms, 8 k-points, cell with vacuum): 46 s on 16 vCPUs (Intel Xeon).", "r²SCAN single point, 13 runs: from 17 s (40 atoms, 12 k-points, cell with vacuum) to 4.4 min (80 atoms, 60 k-points, cell with vacuum) on 16 vCPUs (AMD EPYC), summing to 14 min.", "r²SCAN single point, 2 runs: 10 s (10 atoms, 80 k-points) and 23 s (40 atoms, 6 k-points, cell with vacuum) on 4 vCPUs (AMD EPYC).", "r²SCAN relaxation in a fixed cell (40 atoms, 6 k-points, cell with vacuum, 10 steps): 3.4 min on 4 vCPUs (Intel Xeon Platinum 8259CL).", "r²SCAN relaxation in a fixed cell (70 atoms, 6 k-points, cell with vacuum, 7 steps): 50 s on 16 vCPUs (AMD EPYC).", "r²SCAN relaxation in a fixed cell, 3 runs (6 k-points, cell with vacuum): from 19 s (40 atoms, 7 steps) to 2.4 min (110 atoms, 8 steps) on 16 vCPUs (AMD EPYC), summing to 3.2 min.", "r²SCAN single point with band energies, 2 runs (cell with vacuum): 1.7 min (60 atoms, 12 k-points, bands at 29 k-points) and 3.1 min (110 atoms, 8 k-points, bands at 18 k-points) on 16 vCPUs (AMD EPYC).", "r²SCAN single point with band energies, 2 runs (10 atoms, bands at 1 k-point): 6 s (50 k-points) and 6 s (4×4×4 k-mesh) on 4 vCPUs (AMD EPYC).", "HSE06 single point with band energies (10 atoms, 50 k-points, bands at 4 k-points): 17 s on 16 vCPUs (AMD EPYC).", "HSE06 single point, 2 runs (cell with vacuum): 63 s (40 atoms, 6 k-points) and 1.9 min (70 atoms, 3 k-points) on 16 vCPUs (AMD EPYC).", "Together these used 12 vCPU-hours.", "These runs were for 6 cuts of its faces together."]}}